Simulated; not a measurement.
{"formula": "Sr2CdTeO6", "space_group": "P2_1/c", "property": "Bader charges", "method": {"name": "r²SCAN, with Bader's analysis of the density", "program": "our DFT code", "known_error": "In our tests on over 100 crystals, our DFT code's and VASP's mean charges of an element differed by 0.01 e in the median, and by about 0.3 e at most, in perchlorates, where our DFT code's match a calculation with all the electrons."}, "notes": ["A Bader charge is not an oxidation state: in a salt it's usually smaller, and in an alloy it also counts how the atoms share the space.", "Our own script averages the atoms' charges, and gives any maximum of the density on a bond between two like atoms of a non-metal or metalloid to those atoms.", "The values leave out spin–orbit coupling.", "The remaining notes are on the crystal's structure and ground state.", "The gap in r²SCAN is typically 20 to 30% too narrow, by our tests."], "values": {"mean_charges_e": {"Sr": 1.64, "Cd": 1.36, "Te": 3.4, "O": -1.34}, "mean_basin_volumes_Å3": {"Sr": 16.4, "Cd": 13.6, "Te": 8.4, "O": 13.8}}, "structure": {"cell": {"a": 5.77, "b": 5.847, "c": 10.006, "beta": 125.3}, "sites": [["Sr", "4e", 0.2409, 0.0397, 0.7494], ["Cd", "2a", 0, 0, 0], ["Te", "2d", 0.5, 0, 0.5], ["O", "4e", 0.1927, 0.1903, 0.4613], ["O", "4e", 0.2685, 0.7318, 0.4544], ["O", "4e", 0.351, 0.0253, 0.2711]], "relaxed_in": "r²SCAN", "starting_structure": "a calculated one from the Open Quantum Materials Database"}, "ground_state": {"method": "r²SCAN", "program": "our DFT code", "energy_above_hull_meV_per_atom": 0, "magnetic_order": "none"}, "run_times": {"this_property": ["Our DFT code, r²SCAN single point with Bader charges (20 atoms, 150 k-points): 15 s on 16 vCPUs (AMD EPYC)."]}}